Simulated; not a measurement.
{"formula": "Ga2TeSe2", "space_group": "I4_1md", "property": "pair of antisites", "of": {"defect": "Ga and Te on each other's sites", "charge": 0}, "method": {"name": "r²SCAN+rVV10 supercell, relaxed in a fixed cell", "program": "dft", "known_error": "It wasn't checked against measurement; in our tests larger cells changed it by up to 0.52 eV, and may change it by more where the two atoms aren't neighbours or leave their sites."}, "notes": ["Two nearby atoms of unlike elements, from among Ga and Te, were exchanged in a supercell of 60 atoms that repeats every 12.7 Å, and all atoms were relaxed in the fixed cell.", "Only the neutral defect was calculated, though in a crystal with a gap a charged one may cost less.", "The values leave out spin–orbit coupling.", "The remaining notes are on the crystal's structure and ground state.", "The gap in r²SCAN+rVV10 is typically 20 to 30% too narrow, by our tests.", "With spin–orbit coupling a gap in r²SCAN+rVV10 is usually too narrow, so it needn't be nearer the real one than the gap without."], "structure": {"cell": {"a": 7.279, "c": 10.672}, "sites": [["Ga", "8b", 0, 0.2252, 0], ["Te", "4a", 0, 0, 0.5994], ["Se", "8b", 0, 0.2497, 0.2256]], "relaxed_in": "r²SCAN+rVV10", "starting_structure": "a calculated one from the Materials Project"}, "values": {"energy_to_exchange_two_nearby_atoms_eV": 4.27}, "ground_state": {"method": "r²SCAN+rVV10", "program": "dft", "energy_above_hull_meV_per_atom": 0, "magnetic_order": "none"}, "notes_on_the_results": {"notes": ["The cheapest pair that stays exchanged is Ga–Te (4.58 Å), whose exchange takes 4.27 eV.", "The mean distance to the atoms that were nearest to each site goes from 2.48 to 2.99 Å with Te on Ga's site (1 Te and 3 Se, which end at 2.68 to 3.49 Å) and from 2.57 to 2.40 Å with Ga on Te's site (2 Ga). Those atoms are each site's nearest before the swap, and needn't be so afterwards. The distances that shorten by 0.4 Å or more, to under 3.6 Å, are 1 Ga–Te from 4.58 to 2.83 Å, 1 Ga–Se from 4.41 to 3.32 Å and 1 Se–Te from 4.28 to 3.56 Å. In all, 2 Te, 2 Ga and 1 Se move by 0.6 to 1.1 Å.", "The crystal's gap in r²SCAN+rVV10 is 2.02 eV, and the swap leaves 4.0 empty states in it, about 1.6 eV above the valence band (from 1.4 to 1.8 eV in this cell). Its filled levels lie up to about 0.1 eV above the valence band.", "A learned potential (PET-OMat) gave DFT its first guesses, and found no other low minimum by pushing the atoms around this pair, leaving aside any in which it goes back. Also relaxed: Ga–Te (4.29 Å) from a pushed guess, 0.02 eV higher; Ga–Te (4.29 Å) from its first guess, 0.12 eV higher. Ga–Te (2.57 Å) doesn't count, since on relaxing one of the two atoms goes back to its own site. But the exchange of Ga–Te (2.57 Å) then leaves another defect, with an atom of Ga 3.7 Å from the nearest Ga site. That takes only about 2.2 eV, on the relaxation's k-points and with no further check, so the crystal may disorder more easily than its swap suggests."]}, "run_times": {"this_property": ["The learned potential PET-OMat, relaxations of a supercell with an antisite pair, 2 runs (60 atoms): 27 s (1 defect position) and 95 s (2 defect positions) on 16 vCPUs (AMD EPYC).", "r²SCAN+rVV10 relaxation in a fixed cell, 5 runs (60 atoms, 8 k-points): from 85 s (6 steps) to 2.6 min (23 steps) on 16 vCPUs (AMD EPYC), summing to 9.0 min.", "r²SCAN+rVV10 single point, 11 runs (60 atoms): from 65 s to 81 s (both of those: 8 k-points, spin-polarised) on 16 vCPUs (AMD EPYC), summing to 14 min.", "r²SCAN+rVV10 single point, 2 runs (10 atoms): 21 s (48 k-points) and 31 s (108 k-points) on 4 vCPUs (Intel Xeon).", "Together these used 6.7 vCPU-hours.", "Its runs, timed or not, include those on the perfect crystal."]}}